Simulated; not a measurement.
{"formula": "Nb3Ir", "space_group": "Pm-3n", "property": "sound speeds, the Debye temperature, and rough estimates of the thermal conductivity", "method": {"name": "Christoffel's equation for sound, starting from the crystal as relaxed in LDA", "program": "dft", "run_in": "LDA", "by_quantity": ["Debye temperature, longitudinal speed of sound, transverse speed of sound: LDA, from the elastic constants"], "in_general": "The elastic constants, from strained cells in the ground state's own method, give the speeds and the Debye temperature. Cahill's model gives the conductivity of a glass, and Slack's formula a rough one for the crystal, with no scattering calculated and the anharmonicity guessed from Poisson's ratio. In our test on 51 measured crystals, with r²SCAN's elastic constants, Slack's was typically off by a factor of 2.6, either way. The ground state's own program gives the stresses. Our own scripts fit the elastic constants to them, and apply the published formulas."}, "structure": {"cell": {"a": 5.081}, "sites": [["Nb", "6c", 0.25, 0, 0.5], ["Ir", "2a", 0, 0, 0]], "relaxed_in": "LDA", "starting_structure": "a measured one from the Crystallography Open Database"}, "values": {"longitudinal_sound_speed_of_a_polycrystal_in_km/s": 5.75, "shear_sound_speed_of_a_polycrystal_in_km/s": 3.01, "Debye_mean_of_the_sound_speeds_in_km/s": 3.33, "highest_sound_speed_in_any_direction_in_km/s": 6.26, "lowest_sound_speed_in_any_direction_in_km/s": 2.62, "acoustic_impedance_of_a_polycrystal_in_MRayl": 68.6, "Debye_temperature_from_the_elastic_constants_in_K": 391, "least_lattice_thermal_conductivity_at_300_K_by_Cahill's_model_in_W/(m_K)": 0.9, "lattice_thermal_conductivity_at_300_K_by_Slack's_formula_in_W/(m_K)": null}, "notes_on_the_results": {"notes": ["Sound, from the elastic constants by the DFT code's LDA: in a polycrystal 5.75 km/s lengthwise and 3.01 in shear, from a bulk modulus of 250 GPa, a shear modulus of 108 GPa and a density of 11.92 g/cm³. Its acoustic impedance is 68.6 MRayl.", "The three waves' speeds in km/s are 6.26, 2.62 and 2.62 along a. Over all directions they range from 2.62 to 6.26.", "Debye temperature: 391 K, from a mean speed of 3.33 km/s, which is over the single crystal's directions and weights the slowest waves most.", "Cahill's model gives 0.90 W/(m K) at 300 K for the conductivity that its lattice would have as a glass, which is roughly the least that it could have.", "In LDA it is a metal, whose electrons carry and scatter heat, so Slack's estimate is left out."]}, "run_times": {"this_calculation": ["LDA relaxation in a fixed cell for the elastic constants, 2 runs (8 atoms, 13×13×13 k-mesh): 17 s (3 steps) and 68 s (4 steps) on 16 vCPUs."]}}